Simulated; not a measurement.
{"formula": "Ag2BeSnTe4", "space_group": "I-42m", "property": "surface energy and work function", "of": {"face": "(1 0 1)", "termination": "half a plane of Be, with Te at 0.59 Å beneath it as cut"}, "method": {"name": "r²SCAN+rVV10 on a slab", "program": "dft"}, "notes": ["The cut leaves half of one plane on each side, and a face that ends in a whole plane can have very different values.", "The cut breaks 4.6 Ag–Te (2.75 Å) and 4.6 Be–Te (2.47 Å) bonds per nm², for the two new faces together.", "The slab is bare and stoichiometric. A learned potential (PET-OMat) chose its cut and starting positions, from which r²SCAN+rVV10 relaxed it, with its middle held.", "The values leave out spin–orbit coupling.", "The remaining notes are on the crystal's structure and ground state.", "r²SCAN+rVV10 puts Cu's and Ag's filled d levels too high, so such a compound's gap is typically 0.6 to 1.1 eV too narrow, and can close."], "caution": "Some of these results are doubtful; see the notes after them.", "structure": {"cell": {"a": 6.051, "c": 13.025}, "sites": [["Ag", "4d", 0, 0.5, 0.25], ["Be", "2a", 0, 0, 0], ["Sn", "2b", 0, 0, 0.5], ["Te", "8i", 0.226, 0.226, 0.1182]], "relaxed_in": "r²SCAN+rVV10", "starting_structure": "a calculated one, made by putting other elements into a structure from the Materials Project or the Crystallography Open Database and relaxing it with the learned potential PET-OMat", "slab": {"atoms": 48, "thickness_A": 16.5, "surface_cell": {"a": 6.05, "b": 14.36, "gamma": 90.0}}}, "values": {"surface_energy_J_per_m2": null, "work_function_eV": null}, "ground_state": {"method": "r²SCAN+rVV10", "program": "dft", "energy_above_hull_meV_per_atom": 59, "magnetic_order": "none"}, "notes_on_the_results": {"notes": ["More than 3.5 Å below the face, neighbouring atoms move 0.5 Å against each other as the slab relaxes, so it may no longer be a piece of this crystal. So its figures are unreliable, and none is given as a value."], "on_the_method": {"known_error": "None applies, since it gives no value."}}, "run_times": {"this_property": ["The learned potential PET-OMat, first guess at the structure, which DFT may not use (8 atoms): 12 s on 4 vCPUs (AMD EPYC).", "The learned potential PET-OMat, screening and relaxations of candidate slabs, 3 runs (at most 112 atoms): from 66 s (1 face) to 6.0 min (13 faces) on 16 vCPUs (AMD EPYC), summing to 8.8 min.", "r²SCAN+rVV10 relaxation in a fixed cell (16 atoms, 36 k-points, cell with vacuum, 6 steps): 24 s on 16 vCPUs (AMD EPYC).", "r²SCAN+rVV10 relaxation in a fixed cell (48 atoms, 18 k-points, cell with vacuum, 7 steps): 8 s on one H100 GPU.", "r²SCAN+rVV10 single point, 2 runs (cell with vacuum): 19 s (16 atoms, 81 k-points) and 2.1 min (48 atoms, 36 k-points) on 16 vCPUs (AMD EPYC).", "r²SCAN+rVV10 single point, 2 runs: 2.5 min (8 atoms, 810 k-points) and 4.9 min (16 atoms, 432 k-points) on 4 vCPUs (Intel Xeon).", "r²SCAN+rVV10 single point with band energies, 2 runs (cell with vacuum): 61 s (16 atoms, 81 k-points, bands at 16 k-points) and 2.5 min (24 atoms, 49 k-points, bands at 20 k-points) on 16 vCPUs (Intel Xeon).", "r²SCAN+rVV10 relaxation in a fixed cell, 2 runs (24 atoms, 25 k-points, cell with vacuum): 62 s (7 steps) and 1.9 min (6 steps) on 16 vCPUs.", "r²SCAN+rVV10 single point, 2 runs: 1.8 min (8 atoms, 784 k-points) and 4.6 min (24 atoms, 49 k-points, cell with vacuum) on 4 vCPUs (Intel Xeon 6975P-C).", "r²SCAN+rVV10 single point (24 atoms, 49 k-points, cell with vacuum): 1.8 min on 16 vCPUs (Intel Xeon).", "Together these used 6.2 vCPU-hours and 8 s of an H100.", "These runs were for 4 cuts of its faces together."]}}